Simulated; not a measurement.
{"formula": "Li3Al(BO3)2", "space_group": "P-1", "property": "effective masses", "method": {"name": "r²SCAN without spin–orbit coupling or phonons, as the bare bands' conductivity masses, averaged over each edge's carriers at 300 K", "program": "The DFT code and BoltzTraP2 26.3.1", "known_error": "We have no test on bands as narrow as its holes', whose masses depend strongly on the functional, and whose real carriers often hop as small polarons, while in our tests the electrons' masses of 12 semiconductors were 8% off HSE06's."}, "notes": ["A carrier's mass is the harmonic mean over directions.", "The distance to the next band is the least at one k-point, among the states within 0.1 eV of the edge.", "Values are capped at 50 mₑ. A heavier mass is only rough, and the interpolation's noise can make it far too light.", "Coordinates of k are in the reciprocal axes of the conventional cell.", "The remaining notes are on the crystal's structure and ground state.", "The gap in r²SCAN is typically 20 to 30% too narrow, by our tests."], "caution": "The crystal's structure or ground state is in some doubt; see the notes after the results.", "structure": {"cell": {"a": 4.871, "b": 6.159, "c": 7.879, "alpha": 74.61, "beta": 89.29, "gamma": 89.49}, "sites": [["Li", "2i", 0.1682, 0.2626, 0.3892], ["Li", "2i", 0.1765, 0.9687, 0.7385], ["Li", "2i", 0.3192, 0.1037, 0.0716], ["Al", "2i", 0.3508, 0.4471, 0.7278], ["B", "2i", 0.1642, 0.6732, 0.0901], ["B", "2i", 0.3414, 0.8215, 0.4301], ["O", "2i", 0.1208, 0.3377, 0.8978], ["O", "2i", 0.2085, 0.9904, 0.3192], ["O", "2i", 0.2266, 0.7059, 0.592], ["O", "2i", 0.2924, 0.8366, 0.9681], ["O", "2i", 0.3103, 0.5139, 0.2167], ["O", "2i", 0.3882, 0.2419, 0.6045]], "relaxed_in": "r²SCAN", "starting_structure": "a measured one from the Crystallography Open Database"}, "values": {"electron_mass_mₑ": 0.62, "electron_masses_by_direction_mₑ": {"at 11° from [111]": 0.49, "at 24° from [10−1]": 0.66, "at 14° from [1−11]": 0.77}, "electron_density_of_states_mass_mₑ": 0.62, "effective_density_of_conduction_states_at_300_K_per_cm3": 1.2e+19, "conduction_bottom_at": "Γ", "distance_to_the_next_conduction_band_eV": 1.49, "hole_mass_mₑ": 9.4, "hole_masses_by_direction_mₑ": {"at 3° from the normal to the bc plane": 3.9, "at 3° from the normal to the ac plane": 19, "at 2° from c": "over 50"}, "hole_density_of_states_mass_mₑ": 9.2, "effective_density_of_valence_states_at_300_K_per_cm3": 7e+20, "valence_top_at": "zone-boundary point k = (0.5, 0.5, 0)", "distance_to_the_next_valence_band_eV": 0.06}, "ground_state": {"method": "r²SCAN", "program": "dft", "energy_above_hull_meV_per_atom": 16, "magnetic_order": "none"}, "notes_on_the_results": {"notes": ["Holes, whose edge lies at the zone-boundary point k = (0.5, 0.5, 0): 3.91 mₑ at 3° from the normal to the bc plane, 19.0 at 3° from the normal to the ac plane and 81 at 2° from c, with a harmonic mean of 9.36. Their density-of-states mass, with all bands and valleys, is 9.16 mₑ. At the edge's own wavevector, the next band lies 0.20 eV lower. Among the states within 0.1 eV of the edge, that vertical distance falls to about 0.06 eV.", "The remaining notes are on the crystal's structure and ground state.", "Learned potentials relaxed some other structures of this formula and put them higher, and DFT didn't calculate them, so one may still be lower."]}, "run_times": {"this_property": ["r²SCAN single point with band energies, 5 runs (24 atoms, 48 k-points): from 9 s (bands at 302 k-points) to 18 s (bands at 320 k-points) on 16 vCPUs (AMD EPYC), summing to 59 s.", "BoltzTraP2, band interpolation and Boltzmann transport (24 atoms, 4 bands, 667 irreducible k-points): 12 s on 4 vCPUs (AMD EPYC).", "Together these used 17 vCPU-minutes."]}}